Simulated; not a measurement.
{"formula": "Ti4FeSb2", "space_group": "I4/mcm", "property": "Mössbauer parameters", "of": {"nucleus": "121Sb"}, "method": {"name": "r²SCAN", "program": "dft", "known_error": "In our tests its isomer shifts missed 16 measured ones by 0.5 mm/s on average, and its quadrupole couplings missed 83 measured ones of various elements, three of them Sb's, by 10% in the median."}, "notes": ["The parameters are for atoms at rest. Velocities are for the γ ray of 37.13 keV. The coupling is eQVzz, for the ground level's tabulated quadrupole moment Q of −543 mb (Stone, IAEA, INDC(NDS)-0833, 2021).", "The hyperfine field rests on the calculated magnetic order, leaves out its orbital and dipolar parts, and isn't given as a value. At Sb in Pd₂MnSb it was 15% too large (Phys. Rev. C 13, OSTI 7362589).", "The isomer shift is against InSb, from the density at the nucleus by a straight line that is fitted to the measured shifts of 16 sites. In our tests that line put InSb itself at +0.47 mm/s, and not at zero. How well it ranks similar crystals hasn't been tested.", "Spin–orbit coupling is left out, which can move the gradients at and beside Sb. In our tests it moved some heavy elements' by next to nothing, and Bi's in Bi₂Se₃ by over half.", "The gradients are those of the magnetic state, whose order, uneven filling of the orbitals or slight distortion can give a site a gradient or an asymmetry that the structure's symmetry forbids.", "The remaining notes are on the crystal's structure and ground state.", "r²SCAN puts the magnetic metals Cr, Fe and Co too low in energy beside many of their compounds, so one that has been made can seem unstable, most of all where that element is among its competing phases.", "r²SCAN can give a metal moments that are too large, or that the real one lacks, and can choose the wrong order."], "values": {"sites": {"Sb": {"isomer_shift_mm_per_s": 1.12, "quadrupole_coupling_mm_per_s": -2.26, "Vzz_1e21_V_per_m2": 5.16, "asymmetry": 0.26, "Vzz_axis": "along c", "contact_hyperfine_field_T": null}}}, "structure": {"cell": {"a": 10.388, "c": 4.829}, "sites": [["Ti", "16k", 0.0827, 0.2011, 0], ["Fe", "4a", 0, 0, 0.25], ["Sb", "8h", 0.1442, 0.6442, 0]], "relaxed_in": "r²SCAN", "starting_structure": "a calculated one, made by putting other elements into a structure from the Materials Project or the Crystallography Open Database and relaxing it with the learned potential PET-OMat"}, "ground_state": {"method": "r²SCAN", "program": "dft", "energy_above_hull_meV_per_atom": 33, "magnetic_order": "antiferromagnetic"}, "notes_on_the_results": {"notes": ["At Sb the calculation gives a contact hyperfine field of zero.", "By Löwdin's projections, Sb's valence shell holds 1.63 s and 3.90 p electrons, of which the p orbital along the axis of Vzz holds 1.30 electrons, and the two across it 1.30 each on average. These counts move charge from anions to cations, so they compare only between sites with like neighbours, and to about 0.03 electron. In our tests an imbalance of under 0.2 electron followed the gradient poorly. In a few test crystals an s electron was worth about −19 mm/s of shift, and a p electron +1."]}, "run_times": {"this_property": ["r²SCAN single point with electric field gradients, 2 runs (28 atoms, spin-polarised): 79 s (108 k-points) and 1.9 min (192 k-points) on 16 vCPUs (AMD EPYC).", "r²SCAN single point (28 atoms, 160 k-points, spin-polarised): 1.9 min on 16 vCPUs (AMD EPYC).", "Together these used 81 vCPU-minutes."]}}